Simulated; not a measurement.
{"formula": "LaCoRuO6", "space_group": "P312", "property": "magnetic moments under pressure", "method": {"name": "r²SCAN+U (U = 2.3 eV on Co), from cells of slightly less and more volume with the shape and atoms relaxed, at 0 K", "program": "dft", "known_error": "In our tests of r²SCAN on three strongly magnetic metals, the net moment's fall with pressure was within 12% of the measured one in two of them, but three times too small in YFe₂, and in 29 crystals whose d ln m/d ln V was 1 or more, another meta-GGA found no magnetic order in half, and typically differed by a factor of two in the rest."}, "notes": ["The remaining notes are on the crystal's structure and ground state.", "r²SCAN+U can choose the wrong magnetic order, or give one to a crystal that really has none."], "caution": "The crystal's structure or ground state is in some doubt; see the notes after the results.", "values": {"log_moment_slope_with_log_volume": 0.0, "hydrostatic_bulk_modulus_GPa": 148}, "structure": {"cell": {"a": 5.029, "c": 5.155}, "sites": [["La", "1a", 0, 0, 0], ["Co", "1d", "1/3", "2/3", 0.5], ["Ru", "1f", "2/3", "1/3", 0.5], ["O", "6l", 0.0047, 0.3802, 0.7054]], "relaxed_in": "r²SCAN+U (U = 2.3 eV on Co)", "starting_structure": "a calculated one from the Alexandria database"}, "ground_state": {"method": "r²SCAN+U", "program": "dft", "energy_above_hull_meV_per_atom": 39, "magnetic_order": "ferromagnetic"}, "notes_on_the_results": {"notes": ["With 2% less and more volume (steps of 0.02 in ln V), and the shape and atoms relaxed, in the same magnetic order, the pressure changes by +3.07 and −2.86 GPa, which is a bulk modulus of 148 GPa. Each 1% of volume changes a by 0.23% and c by 0.54%.", "The integral of the spin density's size, which is 0.25 μB per atom, changes by −0.03% when squeezed and by −0.03% when stretched, so d ln m/d ln V is 0.00. The net moment doesn't change.", "The remaining notes are on the crystal's structure and ground state.", "The Ru ions lie on a symmetry axis and, by a rough count from the net moment, may have their d level partly filled. Uniform strains that split it led to no clearly lower state, but no run started from a Jahn–Teller distortion that alternates from ion to ion. So r²SCAN+U could have missed a gap that needs such a distortion, or an order of the orbitals or charges.", "The crystal comes out as a metal with its U, which suits insulators: a U favours moments, and an order of charges or orbitals that would open a gap can be missed.", "The ground state leaves out spin–orbit coupling, which is strong on Ru, and can change or remove the moments, and with them the order and any gap."]}, "run_times": {"this_property": ["r²SCAN+U relaxation in a fixed cell, 5 runs (9 atoms, 10×10×10 k-mesh, spin-polarised): from 22 s (1 step) to 41 s (4 steps) on 16 vCPUs (AMD EPYC), summing to 2.7 min."]}}